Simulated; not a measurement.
{"formula": "C8H6Br2N2S", "space_group": "Pca2_1", "property": "orbital make-up of the electronic states", "method": {"name": "r²SCAN+rVV10, with Löwdin's projections of the states", "program": "our DFT code", "known_error": "In our tests on 61 crystals, our DFT code and VASP agreed within 0.05 eV on a centre and 1 point on a share nine times in ten, but another choice of orbitals often changes a share by 10 to 60% of itself, and typically moves a centre by 0.1 eV, or by 0.3 for an early metal's d and 0.7 for a metal's p."}, "notes": ["Our DFT code projects the states on free atoms' orbitals, made orthogonal by Löwdin's method, and our own script averages over energy, so counts and shares are approximate.", "A shell's centre is the mean energy of the middle 80% of its filled states, over all its element's atoms, and its marks are the means around their 10% and 90% points. Its count includes its share of the bonds, so a formally empty shell has one too.", "What a shell has below the lowest energy that is counted, as in the 2s bands of N, O and F, is left out, so its count can be short.", "Energies are from the valence-band top, and states are counted down to −12 eV. A shell may have gaps between its marks, so its centre is a mean and needn't be a level. Weight in a distant band can pull a mark far out, and the centre too.", "The shares of the highest filled and the lowest empty state are means over any states that are degenerate with them. Those within 0.3 eV can differ, since a flatter band nearby can outweigh that state.", "The rest of the states lies in shells that aren't named, such as most elements' outer s, or in no orbital, as between the atoms.", "These states are calculated without spin–orbit coupling, which would split Br 4p.", "The remaining notes are on the crystal's structure and ground state.", "In a crystal of molecules, the gap in r²SCAN+rVV10 was typically 35 to 45% narrower than by G₀W₀ in our tests."], "structure": {"cell": {"a": 10.297, "b": 12.261, "c": 7.57}, "sites": [["C", "4a", 0.0155, 0.1567, 0], ["C", "4a", 0.0233, 0.6433, 0.3622], ["C", "4a", 0.0427, 0.0472, 0.0748], ["C", "4a", 0.0597, 0.5496, 0.273], ["C", "4a", 0.0865, 0.252, 0.059], ["C", "4a", 0.0992, 0.737, 0.3101], ["C", "4a", 0.1768, 0.2453, 0.2118], ["C", "4a", 0.194, 0.7108, 0.1877], ["H", "4a", 0.0205, 0.4684, 0.2847], ["H", "4a", 0.0375, 1.0085, 0.5514], ["H", "4a", 0.0695, 0.0473, 0.2135], ["H", "4a", 0.2335, 0.1707, 0.2198], ["H", "4a", 0.2377, 0.3173, 0.2211], ["H", "4a", 0.2626, 0.7652, 0.1257], ["N", "4a", 0.0691, 0.3489, 0.9895], ["N", "4a", 0.0749, 0.8374, 0.3781], ["S", "4a", 0.1855, 0.5765, 0.1348], ["Br", "4a", 0.0672, 0.2455, 0.4279], ["Br", "4a", 0.1937, 0.982, 0.9521]], "relaxed_in": "r²SCAN+rVV10", "starting_structure": "a measured one from the Crystallography Open Database"}, "values": {"filled_shells": {"C 2p": {"electrons_per_atom": 2.6, "centre_eV": -5.15, "lower_mark_eV": -9.2, "upper_mark_eV": -0.8}, "H 1s": {"electrons_per_atom": 0.6, "centre_eV": -6.11, "lower_mark_eV": -9.9, "upper_mark_eV": -3.3}, "N 2p": {"electrons_per_atom": 3.5, "centre_eV": -3.91, "lower_mark_eV": -9.2, "upper_mark_eV": -0.6}, "S 3p": {"electrons_per_atom": 3.5, "centre_eV": -3.63, "lower_mark_eV": -6.8, "upper_mark_eV": -1.0}, "Br 4p": {"electrons_per_atom": 5.1, "centre_eV": -2.0, "lower_mark_eV": -5.0, "upper_mark_eV": -0.9}}, "shares_within_0.3_eV_of_the_valence_band_top_percent": {"C 2p": 79, "N 2p": 12, "Br 4p": 6, "the rest": 2}, "shares_within_0.3_eV_of_the_conduction_band_bottom_percent": {"C 2p": 38, "N 2p": 37, "S 3p": 14, "Br 4p": 7, "H 1s": 1, "the rest": 4}, "shares_of_the_highest_filled_state_percent": {"C 2p": 77, "N 2p": 12, "Br 4p": 8, "the rest": 2}, "shares_of_the_lowest_empty_state_percent": {"N 2p": 38, "C 2p": 37, "S 3p": 14, "Br 4p": 7, "H 1s": 1, "the rest": 5}}, "ground_state": {"method": "r²SCAN+rVV10", "program": "our DFT code", "energy_above_hull_meV_per_atom": 337, "magnetic_order": "none"}, "notes_on_the_results": {"notes": ["The remaining notes are on the crystal's structure and ground state.", "Its volume ends 6% smaller than in the measured structure from which it began. The calculation leaves out thermal and zero-point expansion."]}, "run_times": {"this_property": ["Our DFT code, r²SCAN+rVV10 single point with density of states (76 atoms, 36 k-points, 240-point k-mesh for the density of states): 6.8 min on 16 vCPUs (Intel Xeon)."]}}